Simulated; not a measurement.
{"material": "amorphous Ga₀.₇Zr₀.₃O₁.₆₅ on SiGe", "family": "amorphous insulators on silicon, germanium and other cubic channels", "design": {"channel": "SiGe", "host": "Ga", "guest": "Zr", "share": 0.3, "nitrogen": 0}, "what": "one periodic stack of amorphous Ga₀.₇Zr₀.₃O₁.₆₅ and SiGe(001), with two interfaces", "formula": "Ga34Zr15Ge44O97Si44", "method": "A stack is periodic, with two abrupt interfaces on SiGe(001), and has no native oxide, interlayer, hydrogen or fixed charge. The insulator has just enough extra anions to take the electrons of the faces' cut bonds. The channel is an unstrained, ordered cell of eight atoms, and not a random alloy. The insulator was melted and quenched between the faces by the learned potential PET-MAD, with every mass set to 25 u, under restraints that keep the channel whole, its back bonds free of anions, the anions apart and the film unpolarised. Then r²SCAN relaxed it for up to about eight steps at one k-point, with the channel's inner planes held, and lined up the two sides by the potentials at their atoms. The insulator's edges are medians over 6 cells of the glass alone, which PET-MAD quenched and r²SCAN relaxed. They are from PBE0 with 1/ε∞ of exact exchange, in one snapshot of PET-MAD's zero-point and 300 K vibrations. The channel's edges are HSE06's at r²SCAN's lattice, with the valence edge raised as spin–orbit coupling raises r²SCAN's. The code is our DFT code, but for the channel's lattice and spin–orbit shift and the glass's ε∞, which are VASP's.", "check_against_measurements": {"summary": "This method failed its check, against internal photoemission from one group on 12 channels and photoemission from seven groups on silicon. Between channels, a change in the insulator's conduction edge over the channel's valence edge was 0.68 eV off (root mean square), where 0.5 was allowed and predicting no change gives 0.70. A change of insulator was 0.69 eV off for electrons, against 0.64, and 0.87 for holes, against 0.92. Without silica, both were about twice as far off as predicting no change. Against internal photoemission, the conduction edges of insulators other than silica lay 0.5 eV too low on silicon, on average, and 0.5 eV too high on germanium. Barriers for holes were 0.7 eV too high on average, and Al₂O₃'s and HfO₂'s on silicon 0.9 to 2.3 eV too high. Nine of the alloy channels weren't compared, SiGe among them. The channel's gap, which the barrier for electrons subtracts, is unchecked, as are the density, the permittivity and the bonds.", "properties": {}}, "caveats": ["The potential feels no long-range field, and it sets where the ions near the interface end up, and so the interface's dipole. Melting eight pairs again in r²SCAN moved their mean barriers by up to 0.7 eV, and the standard errors leave that out.", "A stack has a gap if r²SCAN gives it over 0.3 eV at its one k-point. The others are averaged in, and the mean is unsound if they are the majority.", "By our own rule, a cell is partly crystallised if its cations' strongest Bragg peak is over half a perfect crystal's. Glassy ones have 0.15 to 0.4 of it, and some lie between.", "The hybrid's gaps of these glasses can miss those of real films by about 2 eV either way. Silica's is 9.9 eV against a measured 8.9 (Afanas'ev and Stesmans, 2000)."], "this_stack": {"electron_barrier_ev": 0.428, "hole_barrier_ev": 3.99, "r2scan_gap_at_one_k_point_ev": 0.459}, "mean_of_all_stacks": {"electron_barrier_ev": 0.588, "hole_barrier_ev": 3.833, "percent_with_a_gap": 100.0}, "partly_crystallised": false, "strongest_bragg_peak_of_the_cations": 0.215, "mean_atom_of_the_channel_faces": {"bonds_to_insulator_anions": 2.125, "bonds_to_insulator_cations": 0.062, "bonds_along_the_face": 0.0, "share_with_under_four_bonds": 0.0}, "largest_force_left_ev_angstrom": 0.08, "quench_ps": 14.7, "structure_from_learned_potential": {"lattice_angstrom": [[11.106, 0.0, 0.0], [0.0, 11.106, 0.0], [0.0, 0.0, 31.611]], "sites_fractional": [["Si", 0.0168, 0.009, 0.4385], ["Ge", 0.2315, 0.2196, 0.4499], ["Si", 0.0111, 0.5245, 0.4379], ["Ge", 0.2363, 0.7151, 0.4426], ["Si", 0.5102, 0.0241, 0.437], ["Ge", 0.7337, 0.2129, 0.4374], ["Si", 0.5728, 0.5019, 0.4585], ["Ge", 0.7356, 0.7308, 0.4337], ["Si", 0.1197, 0.3724, 0.4015], ["Ge", 0.374, 0.1323, 0.3953], ["Si", 0.1271, 0.8679, 0.398], ["Ge", 0.3865, 0.6079, 0.3976], ["Si", 0.6244, 0.3741, 0.4003], ["Ge", 0.8822, 0.1136, 0.3933], ["Si", 0.6141, 0.8787, 0.3958], ["Ge", 0.8833, 0.6259, 0.3902], ["Si", 0.0038, 0.2505, 0.3532], ["Ge", 0.2464, 0.9986, 0.3528], ["Si", 0.0069, 0.7548, 0.3503], ["Ge", 0.245, 0.4953, 0.3538], ["Si", 0.5021, 0.2559, 0.353], ["Ge", 0.7444, 0.9963, 0.3511], ["Si", 0.4973, 0.7468, 0.3524], ["Ge", 0.7456, 0.4965, 0.3521], ["Si", 0.1223, 0.125, 0.3074], ["Ge", 0.3778, 0.375, 0.3074], ["Si", 0.1223, 0.625, 0.3074], ["Ge", 0.3778, 0.875, 0.3074], ["Si", 0.6223, 0.125, 0.3074], ["Ge", 0.8778, 0.375, 0.3074], ["Si", 0.6223, 0.625, 0.3074], ["Ge", 0.8778, 0.875, 0.3074], ["Si", 0.0027, 0.0, 0.2635], ["Ge", 0.2472, 0.25, 0.2635], ["Si", 0.0027, 0.5, 0.2635], ["Ge", 0.2472, 0.75, 0.2635], ["Si", 0.5027, 0.0, 0.2635], ["Ge", 0.7472, 0.25, 0.2635], ["Si", 0.5027, 0.5, 0.2635], ["Ge", 0.7472, 0.75, 0.2635], ["Si", 0.1223, 0.375, 0.2196], ["Ge", 0.3778, 0.125, 0.2196], ["Si", 0.1223, 0.875, 0.2196], ["Ge", 0.3778, 0.625, 0.2196], ["Si", 0.6223, 0.375, 0.2196], ["Ge", 0.8778, 0.125, 0.2196], ["Si", 0.6223, 0.875, 0.2196], ["Ge", 0.8778, 0.625, 0.2196], ["Si", 0.0027, 0.25, 0.1757], ["Ge", 0.2472, 0.0, 0.1757], ["Si", 0.0027, 0.75, 0.1757], ["Ge", 0.2472, 0.5, 0.1757], ["Si", 0.5027, 0.25, 0.1757], ["Ge", 0.7472, 0.0, 0.1757], ["Si", 0.5027, 0.75, 0.1757], ["Ge", 0.7472, 0.5, 0.1757], ["Si", 0.1223, 0.125, 0.1318], ["Ge", 0.3778, 0.375, 0.1318], ["Si", 0.1223, 0.625, 0.1318], ["Ge", 0.3778, 0.875, 0.1318], ["Si", 0.6223, 0.125, 0.1318], ["Ge", 0.8778, 0.375, 0.1318], ["Si", 0.6223, 0.625, 0.1318], ["Ge", 0.8778, 0.875, 0.1318], ["Si", 0.9957, 0.0079, 0.0892], ["Ge", 0.2509, 0.2466, 0.0872], ["Si", 0.0037, 0.5033, 0.0829], ["Ge", 0.2381, 0.7523, 0.0836], ["Si", 0.5023, 0.9998, 0.0887], ["Ge", 0.7446, 0.2568, 0.0878], ["Si", 0.4977, 0.5076, 0.0878], ["Ge", 0.7575, 0.7433, 0.0858], ["Si", 0.1293, 0.3709, 0.0416], ["Ge", 0.3854, 0.1229, 0.0428], ["Si", 0.104, 0.8902, 0.0414], ["Ge", 0.3872, 0.6378, 0.0397], ["Si", 0.6162, 0.3818, 0.0451], ["Ge", 0.8814, 0.1408, 0.044], ["Si", 0.6254, 0.8749, 0.0477], ["Ge", 0.8794, 0.6247, 0.0327], ["Si", 0.03, 0.2281, 0.9982], ["Ge", 0.2351, 0.0161, 0.0014], ["Si", 0.9699, 0.7466, 0.9745], ["Ge", 0.2951, 0.4657, 0.001], ["Si", 0.5092, 0.2513, 0.0015], ["Ge", 0.7319, 0.0233, 0.0062], ["Si", 0.5368, 0.7502, 0.9973], ["Ge", 0.7179, 0.5159, 0.996], ["O", 0.7945, 0.2404, 0.4887], ["Ga", 0.3615, 0.4706, 0.6974], ["Ga", 0.4863, 0.942, 0.6528], ["O", 0.9604, 0.5759, 0.6368], ["Ga", 0.8386, 0.7784, 0.5356], ["O", 0.7104, 0.3181, 0.6641], ["O", 0.3362, 0.7348, 0.9068], ["O", 0.6614, 0.7848, 0.8759], ["O", 0.5287, 0.9098, 0.71], ["O", 0.1678, 0.407, 0.5566], ["O", 0.9142, 0.8448, 0.8019], ["O", 0.9956, 0.3249, 0.6176], ["O", 0.6581, 0.0213, 0.8839], ["Zr", 0.6675, 0.5305, 0.7331], ["Ga", 0.8627, 0.1204, 0.8615], ["O", 0.8887, 0.6248, 0.5579], ["Zr", 0.8862, 0.2794, 0.6674], ["O", 0.1061, 0.2428, 0.7625], ["Zr", 0.3519, 0.009, 0.5309], ["O", 0.17, 0.9451, 0.5279], ["O", 0.9457, 0.9588, 0.4803], ["O", 0.98, 0.4333, 0.8931], ["Ga", 0.1343, 0.3486, 0.7136], ["O", 0.017, 0.7145, 0.7208], ["O", 0.4371, 0.3869, 0.5691], ["O", 0.662, 0.2504, 0.5776], ["O", 0.4622, 0.5098, 0.8778], ["O", 0.3238, 0.8418, 0.7645], ["Ga", 0.7136, 0.0286, 0.7691], ["O", 0.367, 0.5247, 0.6428], ["Ga", 0.0334, 0.1226, 0.7293], ["O", 0.7959, 0.1275, 0.8057], ["O", 0.8775, 0.4037, 0.5531], ["O", 0.5087, 0.8464, 0.96], ["O", 0.2427, 0.7757, 0.6674], ["O", 0.1547, 0.8994, 0.8316], ["O", 0.5923, 0.5889, 0.7902], ["Ga", 0.934, 0.5726, 0.7009], ["Zr", 0.4902, 0.7446, 0.7625], ["Ga", 0.0666, 0.2875, 0.9065], ["O", 0.8932, 0.961, 0.8763], ["Ga", 0.8491, 0.5254, 0.8116], ["O", 0.157, 0.429, 0.8291], ["Zr", 0.0311, 0.4844, 0.5822], ["O", 0.8361, 0.5662, 0.7568], ["O", 0.0976, 0.6776, 0.9697], ["Ga", 0.2016, 0.7804, 0.5428], ["O", 0.4046, 0.9297, 0.8689], ["O", 0.0789, 0.9965, 0.6269], ["O", 0.7401, 0.4997, 0.856], ["O", 0.7298, 0.4459, 0.9462], ["O", 0.7772, 0.9815, 0.9564], ["Ga", 0.2163, 0.9672, 0.7802], ["Ga", 0.5883, 0.0798, 0.5733], ["Zr", 0.5768, 0.363, 0.6145], ["O", 0.5227, 0.4302, 0.7071], ["O", 0.6036, 0.1656, 0.9729], ["O", 0.9755, 0.4098, 0.7051], ["O", 0.3924, 0.6313, 0.7287], ["O", 0.5965, 0.1277, 0.7389], ["O", 0.1706, 0.6547, 0.5798], ["Ga", 0.2925, 0.2954, 0.5564], ["Ga", 0.0724, 0.1619, 0.6144], ["O", 0.996, 0.143, 0.5574], ["O", 0.8003, 0.9291, 0.7319], ["O", 0.2579, 0.9525, 0.9509], ["Zr", 0.8135, 0.9673, 0.6108], ["Ga", 0.0165, 0.9977, 0.531], ["O", 0.8694, 0.1213, 0.6337], ["O", 0.494, 0.237, 0.6557], ["O", 0.0752, 0.9685, 0.7448], ["O", 0.9314, 0.8846, 0.5648], ["Zr", 0.2861, 0.768, 0.843], ["O", 0.7909, 0.7096, 0.4877], ["O", 0.621, 0.6415, 0.9793], ["O", 0.2818, 0.1997, 0.5065], ["O", 0.6938, 0.3499, 0.7511], ["O", 0.6177, 0.1096, 0.4553], ["O", 0.7895, 0.8162, 0.6523], ["O", 0.4407, 0.4899, 0.4806], ["Zr", 0.3808, 0.3675, 0.9084], ["Ga", 0.6324, 0.166, 0.9132], ["Ga", 0.9478, 0.8481, 0.7467], ["O", 0.0004, 0.8654, 0.0036], ["Zr", 0.8295, 0.2272, 0.5474], ["O", 0.1111, 0.6167, 0.4575], ["O", 0.5021, 0.2485, 0.896], ["Ga", 0.2134, 0.6541, 0.9321], ["O", 0.1347, 0.1339, 0.9854], ["O", 0.6503, 0.4922, 0.506], ["O", 0.3237, 0.0844, 0.767], ["Zr", 0.9915, 0.8152, 0.8544], ["O", 0.1975, 0.5109, 0.7176], ["O", 0.8742, 0.1787, 0.7266], ["O", 0.7137, 0.7758, 0.5768], ["O", 0.2009, 0.6715, 0.7964], ["O", 0.2267, 0.2879, 0.9018], ["Ga", 0.4837, 0.5152, 0.5355], ["O", 0.4615, 0.7345, 0.8269], ["O", 0.9467, 0.6343, 0.838], ["O", 0.0763, 0.199, 0.6801], ["O", 0.4901, 0.7868, 0.6316], ["O", 0.9739, 0.2709, 0.9536], ["Ga", 0.0696, 0.5369, 0.8575], ["O", 0.7768, 0.237, 0.8922], ["Ga", 0.6922, 0.8443, 0.6977], ["O", 0.5181, 0.9311, 0.5494], ["O", 0.414, 0.3458, 0.9753], ["O", 0.2839, 0.7536, 0.4945], ["Ga", 0.8186, 0.2681, 0.7728], ["O", 0.2721, 0.5043, 0.9451], ["Zr", 0.7888, 0.6378, 0.62], ["O", 0.342, 0.0252, 0.6585], ["Ga", 0.4669, 0.0253, 0.7518], ["O", 0.7502, 0.0475, 0.5575], ["Ga", 0.7679, 0.8864, 0.9103], ["O", 0.1129, 0.1091, 0.4552], ["O", 0.017, 0.1942, 0.8578], ["Ga", 0.5936, 0.2729, 0.7064], ["O", 0.4184, 0.983, 0.4741], ["O", 0.9186, 0.4755, 0.4729], ["Ga", 0.3852, 0.8875, 0.9259], ["Ga", 0.8164, 0.5225, 0.5143], ["O", 0.771, 0.5732, 0.6808], ["O", 0.4327, 0.1361, 0.5662], ["Ga", 0.3321, 0.1975, 0.6536], ["O", 0.2901, 0.3114, 0.6947], ["O", 0.9086, 0.3669, 0.8059], ["Ga", 0.2179, 0.9206, 0.6363], ["O", 0.6068, 0.6337, 0.4406], ["O", 0.1359, 0.6809, 0.8786], ["Zr", 0.2113, 0.6863, 0.7345], ["Zr", 0.5864, 0.609, 0.8546], ["Ga", 0.065, 0.3028, 0.815], ["O", 0.2355, 0.2103, 0.6059], ["O", 0.6242, 0.0052, 0.6278], ["Ga", 0.8143, 0.4037, 0.9006], ["O", 0.4526, 0.6559, 0.5632], ["O", 0.2993, 0.8643, 0.5856], ["O", 0.639, 0.7159, 0.7267], ["O", 0.9071, 0.775, 0.9276], ["Zr", 0.3266, 0.6784, 0.6181], ["Ga", 0.5477, 0.7895, 0.5751], ["O", 0.6603, 0.5204, 0.6044], ["O", 0.5795, 0.9391, 0.7926], ["Ga", 0.5629, 0.9144, 0.8535]]}, "structure_after_r2scan": {"lattice_angstrom": [[11.106, 0.0, 0.0], [0.0, 11.106, 0.0], [0.0, 0.0, 31.611]], "sites_fractional": [["Si", 0.0181, 0.0054, 0.4376], ["Ge", 0.2339, 0.2149, 0.4474], ["Si", 0.0159, 0.5216, 0.4384], ["Ge", 0.2452, 0.7086, 0.4407], ["Si", 0.5133, 0.0179, 0.4336], ["Ge", 0.7338, 0.2074, 0.4358], ["Si", 0.5694, 0.5013, 0.4564], ["Ge", 0.7369, 0.7299, 0.4321], ["Si", 0.1225, 0.3705, 0.4011], ["Ge", 0.3757, 0.1299, 0.3937], ["Si", 0.1296, 0.8623, 0.3988], ["Ge", 0.3959, 0.594, 0.3971], ["Si", 0.6285, 0.3715, 0.4009], ["Ge", 0.883, 0.1102, 0.3923], ["Si", 0.6158, 0.8725, 0.3938], ["Ge", 0.8843, 0.622, 0.3906], ["Si", 0.0034, 0.2498, 0.3529], ["Ge", 0.2449, 0.9961, 0.3524], ["Si", 0.0064, 0.7531, 0.3503], ["Ge", 0.2445, 0.4967, 0.353], ["Si", 0.5029, 0.2566, 0.3526], ["Ge", 0.7436, 0.9945, 0.35], ["Si", 0.4938, 0.7425, 0.3518], ["Ge", 0.7459, 0.4948, 0.3517], ["Si", 0.1223, 0.125, 0.3074], ["Ge", 0.3778, 0.375, 0.3074], ["Si", 0.1223, 0.625, 0.3074], ["Ge", 0.3778, 0.875, 0.3074], ["Si", 0.6223, 0.125, 0.3074], ["Ge", 0.8778, 0.375, 0.3074], ["Si", 0.6223, 0.625, 0.3074], ["Ge", 0.8778, 0.875, 0.3074], ["Si", 0.0027, 0.0, 0.2635], ["Ge", 0.2472, 0.25, 0.2635], ["Si", 0.0027, 0.5, 0.2635], ["Ge", 0.2472, 0.75, 0.2635], ["Si", 0.5027, 0.0, 0.2635], ["Ge", 0.7472, 0.25, 0.2635], ["Si", 0.5027, 0.5, 0.2635], ["Ge", 0.7472, 0.75, 0.2635], ["Si", 0.1223, 0.375, 0.2196], ["Ge", 0.3778, 0.125, 0.2196], ["Si", 0.1223, 0.875, 0.2196], ["Ge", 0.3778, 0.625, 0.2196], ["Si", 0.6223, 0.375, 0.2196], ["Ge", 0.8778, 0.125, 0.2196], ["Si", 0.6223, 0.875, 0.2196], ["Ge", 0.8778, 0.625, 0.2196], ["Si", 0.0027, 0.25, 0.1757], ["Ge", 0.2472, 0.0, 0.1757], ["Si", 0.0027, 0.75, 0.1757], ["Ge", 0.2472, 0.5, 0.1757], ["Si", 0.5027, 0.25, 0.1757], ["Ge", 0.7472, 0.0, 0.1757], ["Si", 0.5027, 0.75, 0.1757], ["Ge", 0.7472, 0.5, 0.1757], ["Si", 0.1223, 0.125, 0.1318], ["Ge", 0.3778, 0.375, 0.1318], ["Si", 0.1223, 0.625, 0.1318], ["Ge", 0.3778, 0.875, 0.1318], ["Si", 0.6223, 0.125, 0.1318], ["Ge", 0.8778, 0.375, 0.1318], ["Si", 0.6223, 0.625, 0.1318], ["Ge", 0.8778, 0.875, 0.1318], ["Si", 0.9971, 0.0069, 0.0887], ["Ge", 0.2498, 0.2465, 0.0885], ["Si", 0.0046, 0.5013, 0.0843], ["Ge", 0.24, 0.7491, 0.0837], ["Si", 0.5043, 0.9959, 0.0893], ["Ge", 0.7493, 0.253, 0.0881], ["Si", 0.4989, 0.507, 0.0882], ["Ge", 0.7556, 0.7442, 0.0863], ["Si", 0.1291, 0.3688, 0.0422], ["Ge", 0.3829, 0.1193, 0.0463], ["Si", 0.1102, 0.8878, 0.0423], ["Ge", 0.3875, 0.6335, 0.0388], ["Si", 0.6216, 0.381, 0.0474], ["Ge", 0.882, 0.137, 0.0417], ["Si", 0.6262, 0.8742, 0.046], ["Ge", 0.8777, 0.6194, 0.0364], ["Si", 0.0343, 0.227, 0.9975], ["Ge", 0.2407, 0.0134, 0.0023], ["Si", 0.9611, 0.7392, 0.9802], ["Ge", 0.2948, 0.4599, 0.002], ["Si", 0.5103, 0.2472, 0.0083], ["Ge", 0.7203, 0.0333, 0.0044], ["Si", 0.541, 0.7405, 0.997], ["Ge", 0.7252, 0.5059, 0.9969], ["O", 0.7944, 0.2337, 0.4875], ["Ga", 0.3629, 0.4476, 0.699], ["Ga", 0.4836, 0.9205, 0.6519], ["O", 0.9596, 0.5533, 0.6337], ["Ga", 0.832, 0.757, 0.5348], ["O", 0.7108, 0.2978, 0.6634], ["O", 0.3203, 0.7262, 0.9104], ["O", 0.6617, 0.7631, 0.8753], ["O", 0.5221, 0.888, 0.7089], ["O", 0.1704, 0.3841, 0.5557], ["O", 0.9257, 0.8286, 0.7941], ["O", 0.9987, 0.3031, 0.6166], ["O", 0.6613, 0.0015, 0.8781], ["Zr", 0.6724, 0.5092, 0.7322], ["Ga", 0.8724, 0.1005, 0.8603], ["O", 0.881, 0.6022, 0.5557], ["Zr", 0.8866, 0.2552, 0.6658], ["O", 0.1076, 0.2165, 0.7599], ["Zr", 0.3491, 0.9867, 0.5257], ["O", 0.1668, 0.9235, 0.5263], ["O", 0.9437, 0.964, 0.4795], ["O", 0.989, 0.4186, 0.8872], ["Ga", 0.1356, 0.3232, 0.7124], ["O", 0.025, 0.6801, 0.719], ["O", 0.4396, 0.3666, 0.5685], ["O", 0.6602, 0.2271, 0.5754], ["O", 0.4752, 0.4846, 0.8817], ["O", 0.3153, 0.8045, 0.7687], ["Ga", 0.722, 0.0022, 0.7686], ["O", 0.3623, 0.5056, 0.6448], ["Ga", 0.0369, 0.0949, 0.7262], ["O", 0.8068, 0.1055, 0.8052], ["O", 0.8761, 0.3778, 0.5536], ["O", 0.5143, 0.8292, 0.9576], ["O", 0.2422, 0.7534, 0.6661], ["O", 0.1577, 0.8781, 0.8316], ["O", 0.6061, 0.5746, 0.7905], ["Ga", 0.9377, 0.5473, 0.6977], ["Zr", 0.4916, 0.7203, 0.7635], ["Ga", 0.0777, 0.2806, 0.9034], ["O", 0.897, 0.9357, 0.8755], ["Ga", 0.8501, 0.4994, 0.8109], ["O", 0.1674, 0.3974, 0.8269], ["Zr", 0.0322, 0.4608, 0.5802], ["O", 0.839, 0.5413, 0.7558], ["O", 0.0831, 0.6663, 0.9688], ["Ga", 0.2052, 0.7588, 0.5413], ["O", 0.407, 0.9004, 0.8677], ["O", 0.0815, 0.9778, 0.6233], ["O", 0.745, 0.4753, 0.8564], ["O", 0.7473, 0.4378, 0.9473], ["O", 0.7449, 0.0045, 0.9495], ["Ga", 0.2196, 0.9449, 0.7791], ["Ga", 0.5839, 0.0579, 0.57], ["Zr", 0.5783, 0.3381, 0.6134], ["O", 0.5226, 0.4072, 0.7093], ["O", 0.6102, 0.157, 0.9833], ["O", 0.9791, 0.3865, 0.7025], ["O", 0.3895, 0.6063, 0.7317], ["O", 0.6019, 0.1078, 0.7389], ["O", 0.17, 0.6325, 0.5775], ["Ga", 0.2974, 0.2732, 0.5545], ["Ga", 0.0769, 0.1432, 0.6126], ["O", 0.9955, 0.1237, 0.5566], ["O", 0.8, 0.9052, 0.7276], ["O", 0.2787, 0.9663, 0.9513], ["Zr", 0.8069, 0.945, 0.6095], ["Ga", 0.0142, 0.976, 0.5313], ["O", 0.8645, 0.0986, 0.6321], ["O", 0.4941, 0.2174, 0.6545], ["O", 0.0883, 0.9421, 0.74], ["O", 0.925, 0.8644, 0.5643], ["Zr", 0.2861, 0.7462, 0.8446], ["O", 0.8122, 0.7216, 0.4816], ["O", 0.6265, 0.6304, 0.9815], ["O", 0.2843, 0.1865, 0.5031], ["O", 0.6991, 0.3284, 0.7505], ["O", 0.6176, 0.1043, 0.4536], ["O", 0.7822, 0.7911, 0.6492], ["O", 0.4419, 0.4781, 0.4808], ["Zr", 0.3945, 0.3447, 0.9125], ["Ga", 0.6516, 0.1328, 0.9168], ["Ga", 0.9533, 0.8284, 0.737], ["O", 0.0052, 0.86, 0.0059], ["Zr", 0.8284, 0.2014, 0.5453], ["O", 0.1161, 0.6153, 0.4571], ["O", 0.5154, 0.2201, 0.9076], ["Ga", 0.1988, 0.6334, 0.9319], ["O", 0.1383, 0.1303, 0.9875], ["O", 0.6517, 0.4809, 0.5046], ["O", 0.332, 0.0575, 0.7691], ["Zr", 0.9924, 0.7966, 0.8466], ["O", 0.2014, 0.4824, 0.7211], ["O", 0.8786, 0.1564, 0.7241], ["O", 0.7061, 0.7522, 0.5743], ["O", 0.1834, 0.6378, 0.8005], ["O", 0.2389, 0.2728, 0.9037], ["Ga", 0.4888, 0.495, 0.5355], ["O", 0.4541, 0.6947, 0.8277], ["O", 0.9462, 0.6151, 0.8348], ["O", 0.0784, 0.1759, 0.6774], ["O", 0.4865, 0.7665, 0.6298], ["O", 0.9857, 0.2701, 0.952], ["Ga", 0.0857, 0.5255, 0.845], ["O", 0.7877, 0.2159, 0.8935], ["Ga", 0.6873, 0.8207, 0.6962], ["O", 0.5135, 0.9097, 0.5459], ["O", 0.4165, 0.3388, 0.9803], ["O", 0.2937, 0.7483, 0.4933], ["Ga", 0.8236, 0.2436, 0.7709], ["O", 0.2711, 0.4903, 0.9464], ["Zr", 0.7866, 0.6154, 0.6182], ["O", 0.3401, 0.0045, 0.6563], ["Ga", 0.4745, 0.006, 0.751], ["O", 0.747, 0.0258, 0.5551], ["Ga", 0.7661, 0.8749, 0.9102], ["O", 0.116, 0.1056, 0.4523], ["O", 0.0269, 0.1738, 0.8582], ["Ga", 0.5955, 0.2516, 0.7066], ["O", 0.4197, 0.9719, 0.4697], ["O", 0.9316, 0.4681, 0.4754], ["Ga", 0.3861, 0.8736, 0.9256], ["Ga", 0.8162, 0.4903, 0.5145], ["O", 0.7746, 0.5507, 0.6794], ["O", 0.4292, 0.1153, 0.5614], ["Ga", 0.3326, 0.1756, 0.6525], ["O", 0.2909, 0.2884, 0.6933], ["O", 0.9159, 0.3441, 0.8033], ["Ga", 0.2166, 0.8979, 0.635], ["O", 0.6086, 0.6386, 0.4459], ["O", 0.1345, 0.6584, 0.8777], ["Zr", 0.2089, 0.6582, 0.738], ["Zr", 0.5939, 0.5873, 0.8555], ["Ga", 0.0702, 0.2755, 0.8126], ["O", 0.239, 0.192, 0.6043], ["O", 0.6183, 0.9845, 0.6243], ["Ga", 0.8279, 0.3845, 0.9012], ["O", 0.449, 0.6335, 0.563], ["O", 0.297, 0.8409, 0.5844], ["O", 0.6281, 0.6886, 0.7223], ["O", 0.8737, 0.7708, 0.9404], ["Zr", 0.3238, 0.6562, 0.6179], ["Ga", 0.5407, 0.7696, 0.5732], ["O", 0.6575, 0.4979, 0.6036], ["O", 0.5763, 0.9057, 0.7909], ["Ga", 0.5651, 0.8919, 0.8511]]}, "definitions": "The barrier for holes is the channel's valence edge less the insulator's, and that for electrons is the insulator's conduction edge less the channel's. By our own rule, the glass's valence edge passes over one filled level for every 20 anions, which in oxides usually puts it 0.2 to 0.7 eV under the highest, and with nitrogen can put it further. Its conduction edge passes over up to as many empty levels that are spread over fewer than ten atoms.", "run_times": ["r²SCAN and HSE06 on the channel's crystal in our DFT code (8 atoms): 40 s on 16 vCPUs (AMD EPYC).", "melt, quench and vibrations of the glass with PET-MAD, 6 runs (114 atoms): 2,698 to 2,878 s each on 4 vCPUs (AMD EPYC).", "r²SCAN relaxation of the glass in our DFT code, 6 runs (114 atoms): 90 to 799 s each on 16 vCPUs (AMD EPYC, Intel Xeon).", "levels of the glass in our DFT code, once with HSE06 and twice with dielectric-dependent PBE0, 6 runs (114 atoms): 331 to 737 s each on 16 vCPUs (AMD EPYC, Intel Xeon).", "melt and quench of the insulator on the channel with PET-MAD, 10 runs (234 atoms): 567 to 1,895 s each on 16 vCPUs (AMD EPYC, Intel Xeon).", "r²SCAN relaxation of the stack in our DFT code, 10 runs (234 atoms): 192 to 369 s each on 16 vCPUs (AMD EPYC, Intel Xeon)."]}